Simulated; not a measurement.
{"defect": "a vacancy of O", "place": "1.1 Å into the amorphous Hf₀.₅Zr₀.₅O₂ from interface 2, the first interface of SiO₂ with Hf₀.₅Zr₀.₅O₂", "stack": "Hf₀.₅Zr₀.₅O₂/SiO₂ on Si(001)", "series": ["the O vacancy in a stack of Hf₀.₅Zr₀.₅O₂/SiO₂ on Si(001), by its depth at interface 2, the first interface of SiO₂ with Hf₀.₅Zr₀.₅O₂"], "model": "The clean cell has 289 atoms and is 10.9 × 10.9 Å in the plane. It repeats 16 Å of Si, 6 Å of amorphous SiO₂, 10 Å of amorphous Hf₀.₅Zr₀.₅O₂ and 6 Å of amorphous SiO₂, with no vacuum. The cell is a periodic stack of 16 Å of Si(001), at its own r²SCAN lattice in the plane, and 10 Å of amorphous Hf₀.₅Zr₀.₅O₂, of about 7.5 g/cm³, with 6 Å of amorphous SiO₂ between them on each side. The channel's two faces have 24 Si–O and 4 Si–H bonds, and 2 Si–Si between their own atoms. The film has just enough oxygen to close every shell. The learned potentials NEP89 and PET-MAD melted the film and cooled it over about 160 ps, with restraints that kept the faces' chosen bonds, the layers and a small dipole, and kept it from crystallising. It was chosen from several such quenches for a clean gap and a weak field in the channel, in r²SCAN, as HfO₂/SiO₂ on Si(001), whose elements were then changed. r²SCAN made and undid 12 defects in it, to let it settle, and relaxed its atoms and its period. A real interface has many local structures, and this is only one model.", "method": "Plane-wave PAW DFT in our DFT code, with waves that fade out about a cutoff of 510 eV and end at 561, the one k-point (¼, ¼, ¼) and 0.01 eV of Gaussian smearing. The meta-GGA r²SCAN and the screened hybrid HSE06 each relaxed all the atoms, at a fixed lattice. The learned potential PET-MAD, which knows no charge, relaxed 36 starts near this site and proposed 4 forms. Rough neutral single points, and then the relaxed states' orbitals, suggested which charges could be stable with the Fermi level between about -1.6 and 2.7 eV on HSE06's scale below. No charge past ±4 was tried, nor past ±2 in a cell that differs from the clean one only by an O atom or an added H. r²SCAN relaxed the likeliest forms, and some that were built by rule, with the charge +2, +1 or 0. In each charge that it held, it also relaxed any new form among the lowest two that another learned potential found from those forms and 32 or more distortions. That search had two rounds, whose starts and forms are counted together, repeats included. The second had more and other distortions, and handed up to twice as many forms to r²SCAN. HSE06 relaxed the lowest of them and further starts, with the charge +2, +1 or 0. Each charge's lowest state was then solved again, in every functional, with a free spin and a search for lower electronic states. A charge counts only if it stays at the defect. Its periodic images are removed by this study's own solution of Komsa and Pasquarello's model, with a Gaussian charge and a fitted dipole between layers of calculated permittivity, lined up at the far atoms. As a check, HSE06 relaxed each state again in a cell of twice the area, without that search. A layer's band edges are calculated apart, in the same functional on a k-mesh, and lined up by the potential at its inner atoms. They are the bulk material's, and lack a thin layer's confinement, though a monolayer's are those of the lone sheet. A crystal's have r²SCAN's shift from spin–orbit coupling, which nothing else has, and a glass's lie in the tails of its bands. No energy has vibrations or temperature.", "known_errors": "Against 10 measured levels of dangling bonds at Si and SiC under SiO₂, HSE06 was 0.58 eV off on average (28% of the gap). That failed our check, as it did no better between like cases than predicting no change. On Si its +1/0 levels were on average 0.31 eV too low (28%), and its 0/−1 levels 0.13 eV too high (12%). On SiC those of a C adatom over a second-layer C, which may not be the measured centre, were 2.01 eV too high (62%). Against 46 measured levels of main-group defects in bulk crystals, placed in the middle of such stacks' channels, HSE06 gave a value for 43, and was 0.13 eV off on average (7% of the gap). That missed our marks, but beat predicting no change between like cases. Against 24 measured levels of transition metals placed likewise, HSE06 was 0.18 eV off on average (13% of the gap). That passed our check. Against 9 measured levels in insulators, which are less surely assigned, HSE06 gave a value for 7, and was 0.54 eV off on average (8% of the insulator's calculated gap), mostly too low. That missed our marks, but beat predicting no change between like cases. Against 36 measured valence offsets at insulators, HSE06 was 0.73 eV off on average (36% of their size), mostly too low. That missed our marks, but beat predicting no change between like cases. HSE06's isotropic hyperfine couplings were a median of 22% from 9 measured ones. That missed our marks, but beat predicting no change between like cases. This stack's HSE06 barrier for holes from Si into amorphous SiO₂, as a mean over its interfaces, is 0.60 eV (13%) under the median of 4 laboratories' measurements. This stack's HSE06 barrier for electrons from the valence edge of Si into amorphous SiO₂, as a mean over its interfaces, is 0.63 eV (15%) under the median of 2 laboratories' measurements. A 4×4 k-mesh moved r²SCAN's formation energies of seven defects by up to 0.03 eV (about 1%) in a stack on Si that is 12 Å wide, and a Si vacancy's by 0.18 eV (about 5%) in one of 11 Å. The search for forms had one round unless the method says two, and it can miss a lower one, above all in a glass. After one round, a harder search put some charge over 0.1 eV lower in r²SCAN in 18 of 70 random defects, by 0.55 eV on average (19% of those formation energies) and up to 1.3. After two, a third round did so in 8 of 50 others, by 0.47 eV on average (23% of those formation energies) and up to 1.0. A state with fewer than two unpaired electrons had our DFT code's light search for lower electronic states, and its standard one lowered none of 180 such states. In 139 defects, VASP's r²SCAN levels on the same structures differed by 0.02 eV on average (0.8% of the first layer's HSE06 gap).", "notes": ["A cell of twice the area moves HSE06's energy of charge +2 by +0.19 eV, so the values aren't converged to better than that.", "No vacancy was annealed. An ionic glass can close up around an ionised one, so charge +2 may reach lower forms, which would raise its levels. In two bulk cells of amorphous IGZO, anneals gained 0.5 to 0.9 eV, though much of that may have been the glass's own ageing.", "The defect may have further levels in its own layer's wider gap, since a charge whose orbital lies in the bands of Si can't be kept on it here."], "conventions": "Edges, levels and orbitals count from each functional's own valence edge of Si, where that layer comes nearest to the defect. A formation energy has the Fermi level there, and exchanges atoms with O₂ molecules. Atoms keep their numbers in the clean stack. The near atoms' places count from the defect's centre, with z across the layers. Each is at its periodic image nearest that, so a bond may cross the cell's edge. An IAO charge is an atom's charge in our DFT code's intrinsic atomic orbitals. A distortion includes any shift of whole layers against each other, which so small a cell can exaggerate.", "the_site_in_the_clean_stack_in_HSE06": {"atoms": [{"atom": "O183", "bonds_angstrom": ["Hf 2.025", "Zr 2.085", "Zr 2.192"], "bond_angles_degrees": [100.1, 105.3, 142.6], "iao_charge": -0.79}], "distances_between_its_neighbours_angstrom": [3.23, 3.4, 3.89]}, "band_edges_eV": {"HSE06": {"Si": {"valence": 0.0, "conduction": 1.13}, "amorphous SiO₂": {"valence": -3.47, "conduction": 4.0}, "amorphous Hf₀.₅Zr₀.₅O₂": {"valence": -3.12, "conduction": 2.19}}, "HISS": {"Si": {"valence": 0.0, "conduction": 1.41}, "amorphous SiO₂": {"valence": -3.99, "conduction": 4.55}, "amorphous Hf₀.₅Zr₀.₅O₂": {"valence": -3.55, "conduction": 2.56}}, "TASK": {"Si": {"valence": 0.0, "conduction": 1.0}, "amorphous SiO₂": {"valence": -3.22, "conduction": 5.27}, "amorphous Hf₀.₅Zr₀.₅O₂": {"valence": -2.86, "conduction": 2.14}}, "r²SCAN": {"Si": {"valence": 0.0, "conduction": 0.76}, "amorphous SiO₂": {"valence": -2.88, "conduction": 3.48}, "amorphous Hf₀.₅Zr₀.₅O₂": {"valence": -2.64, "conduction": 1.57}}, "G₀W₀ from HSE06, in the bulk crystal, on HSE06's scale, with no like correction to the defect's levels": {"known_error": "G₀W₀'s edges aren't shown to be better than the hybrids'. It has no vertex terms or vibrations, its gap of Si is 1.41 eV, or 26% over the 1.12 measured at room temperature, and a start from r²SCAN made seven crystals' gaps 6 to 15% narrower.", "Si": {"valence": -0.55, "conduction": 0.86}}}, "lowest held charges as the Fermi level rises through the gap of Si": {"HSE06": ["+2", "0"], "HISS": ["+2", "+1", "0"], "TASK": ["+2", "0"], "r²SCAN": ["+2", "+1", "0"]}, "charge_transition_levels": [{"charges": "+2/+1", "eV": {"HSE06": 0.94, "HISS": 1.05, "TASK": 0.88, "r²SCAN": 0.57}, "against Si": {"in the gap": ["HSE06", "HISS", "TASK", "r²SCAN"]}, "in_HSE06": {"both_charges_can_be_the_lowest": false, "note": "The two charges differ in their bonds, so the distortion and any relaxation energy include that rebonding, which may have a barrier.", "from the edges of Si, eV": {"over_valence": 0.94, "under_conduction": 0.18}, "from the edges of amorphous SiO₂, eV": {"over_valence": 4.42, "under_conduction": 3.06}, "from the edges of amorphous Hf₀.₅Zr₀.₅O₂, eV": {"over_valence": 4.06, "under_conduction": 1.25}, "eV in a cell of twice the area": 0.77}}, {"charges": "+2/0", "eV": {"HSE06": 0.94, "HISS": 1.09, "TASK": 0.82, "r²SCAN": 0.63}, "against Si": {"in the gap": ["HSE06", "HISS", "TASK", "r²SCAN"]}, "in_HSE06": {"both_charges_can_be_the_lowest": true, "note": "The two charges differ in their bonds, so the distortion and any relaxation energy include that rebonding, which may have a barrier.", "from the edges of Si, eV": {"over_valence": 0.94, "under_conduction": 0.18}, "from the edges of amorphous SiO₂, eV": {"over_valence": 4.41, "under_conduction": 3.06}, "from the edges of amorphous Hf₀.₅Zr₀.₅O₂, eV": {"over_valence": 4.06, "under_conduction": 1.25}, "eV in a cell of twice the area": 0.85}}, {"charges": "+1/0", "eV": {"HSE06": 0.94, "HISS": 1.13, "TASK": 0.76, "r²SCAN": 0.68}, "against Si": {"in the gap": ["HSE06", "HISS", "TASK", "r²SCAN"]}, "in_HSE06": {"both_charges_can_be_the_lowest": false, "mass_weighted_distortion_angstrom_root_u": 4.8, "from the edges of Si, eV": {"over_valence": 0.94, "under_conduction": 0.19}, "from the edges of amorphous SiO₂, eV": {"over_valence": 4.41, "under_conduction": 3.06}, "from the edges of amorphous Hf₀.₅Zr₀.₅O₂, eV": {"over_valence": 4.06, "under_conduction": 1.25}, "eV in a cell of twice the area": 0.93}}], "U = E(q+1) + E(q−1) − 2E(q), in eV, by q": {"+1": {"HSE06": 0.0, "HISS": 0.07, "TASK": -0.12, "r²SCAN": 0.11}}, "charge_states": [{"charge": "+2", "formation_energy_eV": {"HSE06": 4.68, "HISS": 4.78, "r²SCAN": 5.54}, "in_HSE06": {"net_spin_moment_mu_B": 0, "atoms": [{"atom": "Hf285", "bonds_angstrom": {"O151": 1.922, "O231": 2.051, "O234": 2.062, "O179": 2.139, "O225": 2.182, "O132": 2.247}, "iao_charge": 1.53, "iao_charge_in_the_clean_stack": 1.52}, {"atom": "Zr260", "bonds_angstrom": {"O221": 1.91, "O190": 1.925, "O259": 2.1, "O158": 2.147, "O249": 2.205}, "iao_charge": 1.68, "iao_charge_in_the_clean_stack": 1.68}, {"atom": "Zr245", "bonds_angstrom": {"O218": 1.901, "O234": 2.043, "O158": 2.054, "O284": 2.1, "O265": 2.115}, "iao_charge": 1.53, "iao_charge_in_the_clean_stack": 1.56}, {"atom": "Zr136", "bonds_angstrom": {"O226": 1.96, "O124": 2.006, "O167": 2.025, "O288": 2.079, "O238": 2.168}, "iao_charge": 1.61, "iao_charge_in_the_clean_stack": 1.62}, {"atom": "O165", "bonds_angstrom": {"Zr148": 2.059, "Zr168": 2.161, "Zr274": 2.252}, "bond_angles_degrees": [105.3, 111.9, 114.9], "iao_charge": -0.82, "iao_charge_in_the_clean_stack": -0.82}, {"atom": "O158", "bonds_angstrom": {"Zr245": 2.054, "Zr260": 2.147, "Zr144": 2.393}, "bond_angles_degrees": [111.9, 119.1, 125.5], "iao_charge": -0.86, "iao_charge_in_the_clean_stack": -0.83}, {"atom": "Zr230", "bonds_angstrom": {"O130": 1.992, "O277": 2.0, "O265": 2.011, "O249": 2.144, "O139": 2.193, "O252": 2.22}, "iao_charge": 1.57, "iao_charge_in_the_clean_stack": 1.57}], "distances_across_the_defect_angstrom": {"Hf285–Zr245": 3.64, "Zr260–Zr245": 3.74, "Hf285–Zr260": 4.65}, "new_bonds_angstrom": {"O165–Zr274": 2.25}, "broken_bonds_angstrom": {"Zr136–O165": 3.07, "O158–Zr230": 3.03}, "largest_move_of_a_host_atom_angstrom": {"within 5 Å": 0.61, "beyond": 0.71}, "included_correction_for_periodic_images_eV": -0.51, "near_atoms_angstrom": {"O158": [-1.95, -0.17, 0.59], "O234": [0.95, 0.72, 1.83], "Zr245": [-1.0, 1.31, 1.66], "Hf285": [1.68, -1.11, 1.21], "Zr260": [-1.98, -0.33, -1.55], "O179": [-0.14, -1.71, 2.14], "O221": [-0.62, 0.06, -2.82], "O259": [-1.3, -2.3, -1.29], "O132": [2.41, -1.57, -0.87], "O249": [-2.18, 1.83, -1.15], "O143": [2.63, 1.03, -1.41], "O264": [1.02, 3.0, -0.96], "O231": [1.24, -3.01, 0.6], "Hf253": [-0.82, -3.17, 0.77], "O284": [0.07, 3.11, 1.58], "Si271": [3.4, -0.3, -0.95], "O225": [3.54, -0.09, 0.69], "O218": [-1.48, 1.16, 3.5], "O265": [-2.67, 2.6, 1.71], "O151": [2.45, -1.8, 2.82], "Zr144": [-3.69, -1.21, 1.87], "O190": [-3.71, -0.15, -2.37], "Zr230": [-3.86, 2.15, 0.15], "O130": [-4.52, 0.36, 0.72], "O238": [3.25, 1.14, 3.29], "O124": [1.39, 2.02, 4.83], "O252": [-3.6, 3.9, -1.2], "O167": [1.94, -1.1, 5.2], "O139": [-5.08, 2.0, -1.67], "Zr274": [4.31, -2.65, 2.93], "Zr136": [2.82, 0.72, 5.38], "O277": [5.36, 2.87, 0.97], "Zr168": [-4.8, -0.02, 4.74], "O165": [4.7, -1.66, 4.92], "O288": [4.74, 1.43, 5.69], "O226": [2.53, 0.21, 7.25], "Zr148": [5.31, -3.18, 6.17]}}, "change of HSE06's formation energy in a cell of twice the area, eV": 0.19}, {"charge": "+1", "formation_energy_eV": {"HSE06": 5.62, "HISS": 5.83, "r²SCAN": 6.11}, "in_HSE06": {"net_spin_moment_mu_B": 1, "atoms": [{"atom": "Hf285", "bonds_angstrom": {"O151": 2.0, "O231": 2.063, "O234": 2.08, "O179": 2.159, "O225": 2.163, "O132": 2.275}, "iao_charge": 1.36, "iao_charge_in_the_clean_stack": 1.52}, {"atom": "Zr260", "bonds_angstrom": {"O221": 1.912, "O190": 1.961, "O259": 2.069, "O249": 2.18, "O158": 2.245}, "iao_charge": 1.56, "iao_charge_in_the_clean_stack": 1.68}, {"atom": "Zr245", "bonds_angstrom": {"O218": 1.924, "O234": 2.039, "O158": 2.094, "O284": 2.096, "O265": 2.177}, "iao_charge": 1.42, "iao_charge_in_the_clean_stack": 1.56}], "distances_across_the_defect_angstrom": {"Hf285–Zr245": 3.38, "Zr260–Zr245": 3.58, "Hf285–Zr260": 4.19}, "largest_move_of_a_host_atom_angstrom": {"within 5 Å": 0.21, "beyond": 0.14}, "hirshfeld_spins": {"Hf285": 0.28, "Zr260": 0.22, "Zr245": 0.2, "O158": 0.04}, "hyperfine_couplings_MHz": [{"atom": "Hf285", "isotope": "Hf-177", "isotropic": 135.1, "principal_values": [121.0, 122.6, 161.8]}, {"atom": "Zr260", "isotope": "Zr-91", "isotropic": -72.2, "principal_values": [-94.1, -62.5, -60.1]}, {"atom": "Zr245", "isotope": "Zr-91", "isotropic": -34.3, "principal_values": [-53.0, -26.7, -23.1]}, {"atom": "O158", "isotope": "O-17", "isotropic": -16.8, "principal_values": [-28.8, -10.9, -10.6]}], "localised_orbitals": [{"eV": -0.27, "spin": "up", "filling": 1.0, "share_on_the_near_atoms": 0.89, "largest_shares": {"Hf285": 0.23, "Zr260": 0.17, "Zr245": 0.14, "O158": 0.08}}, {"eV": 1.68, "spin": "down", "filling": 0.0, "share_on_the_near_atoms": 0.8, "largest_shares": {"Hf285": 0.19, "Zr260": 0.16, "Zr245": 0.15, "O158": 0.06}}, {"eV": 2.22, "spin": "up", "filling": 0.0, "share_on_the_near_atoms": 0.42, "largest_shares": {"Zr245": 0.1, "Zr230": 0.1, "Zr260": 0.09, "Hf285": 0.05}}], "included_correction_for_periodic_images_eV": -0.11, "near_atoms_angstrom": {"Hf285": [1.51, -1.03, 1.1], "Zr245": [-0.93, 1.25, 1.66], "Zr260": [-1.78, -0.37, -1.42], "O234": [0.98, 0.71, 2.11], "O158": [-2.35, 0.04, 0.71], "O179": [-0.28, -1.68, 2.11], "O249": [-2.02, 1.77, -1.12], "O221": [-0.6, -0.04, -2.89], "O259": [-1.29, -2.38, -1.27], "O132": [2.4, -1.62, -0.91], "O264": [1.09, 2.88, -0.92], "O143": [2.77, 0.98, -1.43], "O231": [1.19, -3.01, 0.62], "Hf253": [-0.86, -3.22, 0.8], "O284": [0.11, 3.06, 1.58], "O225": [3.46, -0.18, 0.72], "Si271": [3.44, -0.4, -0.93], "O218": [-1.5, 1.17, 3.5], "O151": [2.31, -1.78, 2.77], "O265": [-2.61, 2.63, 1.69], "O190": [-3.58, -0.24, -2.18]}}, "change of HSE06's formation energy in a cell of twice the area, eV": 0.02}, {"charge": "0", "formation_energy_eV": {"HSE06": 6.56, "HISS": 6.96, "r²SCAN": 6.79}, "in_HSE06": {"net_spin_moment_mu_B": 0, "atoms": [{"atom": "Hf285", "bonds_angstrom": {"O231": 2.062, "O151": 2.085, "O234": 2.088, "O225": 2.172, "O179": 2.186, "O132": 2.302, "Zr260": 3.851}, "iao_charge": 1.28, "iao_charge_in_the_clean_stack": 1.52}, {"atom": "Zr260", "bonds_angstrom": {"O221": 1.924, "O190": 2.048, "O259": 2.049, "O249": 2.201, "O158": 2.3, "Hf285": 3.851}, "iao_charge": 1.42, "iao_charge_in_the_clean_stack": 1.68}, {"atom": "Zr245", "bonds_angstrom": {"O218": 1.989, "O234": 2.045, "O158": 2.099, "O284": 2.103, "O265": 2.217, "O249": 2.809}, "iao_charge": 1.33, "iao_charge_in_the_clean_stack": 1.56}], "distances_across_the_defect_angstrom": {"Hf285–Zr245": 3.27, "Zr260–Zr245": 3.36, "Hf285–Zr260": 3.85}, "largest_move_of_a_host_atom_angstrom": {"within 5 Å": 0.16, "beyond": 0.09}, "localised_orbitals": [{"eV": 0.22, "spin": "both", "filling": 1.0, "share_on_the_near_atoms": 0.89, "largest_shares": {"Zr260": 0.24, "Hf285": 0.23, "Zr245": 0.17, "O158": 0.05}}], "included_correction_for_periodic_images_eV": 0.0, "near_atoms_angstrom": {"Hf285": [1.4, -0.97, 1.04], "Zr260": [-1.59, -0.36, -1.31], "Zr245": [-0.93, 1.26, 1.56], "O234": [0.95, 0.72, 2.17], "O158": [-2.47, 0.08, 0.77], "O179": [-0.32, -1.72, 2.15], "O249": [-1.9, 1.8, -1.02], "O221": [-0.57, -0.05, -2.91], "O132": [2.37, -1.6, -0.95], "O259": [-1.32, -2.39, -1.31], "O231": [1.16, -2.97, 0.6], "O264": [1.1, 2.91, -0.96], "O143": [2.8, 0.99, -1.46], "Hf253": [-0.89, -3.19, 0.78], "O284": [0.11, 3.09, 1.55], "O225": [3.4, -0.18, 0.72], "Si271": [3.43, -0.4, -0.93], "O218": [-1.53, 1.2, 3.45], "O151": [2.26, -1.76, 2.77], "O190": [-3.53, -0.16, -1.93], "O265": [-2.66, 2.64, 1.64]}}, "change of HSE06's formation energy in a cell of twice the area, eV": 0.01, "higher_forms_without_the_electronic_search": {"r²SCAN": [{"eV_higher": 0.47, "net_spin_moment_mu_B": 0, "new_bonds_angstrom": {"O225–Zr274": 2.82}}]}}], "to_add_to_HSE06's_formation_energies_eV": {"with O from amorphous SiO₂ that is in equilibrium with the element Si": -4.29}, "agreement_of_the_functionals": {"formation_energies_of_one_sign": "3 of 3"}, "run_times": ["r²SCAN relaxation in our DFT code, 9 runs (288 to 289 atoms): 153 to 1,214 s each on 16 vCPUs (AMD EPYC, Intel Xeon, Intel Xeon 6975P-C).", "search of the defect's forms with the learned potential PET-MAD, 2 runs (288 atoms): 207 to 266 s each on 16 vCPUs (AMD EPYC).", "r²SCAN single point with a search for lower states in our DFT code, 4 runs (288 to 289 atoms): 189 to 722 s each on 32 vCPUs (AMD EPYC, Intel Xeon).", "r²SCAN rough single points on the proposed forms in our DFT code (288 atoms): 175 s on 16 vCPUs (Intel Xeon).", "relaxations with a learned potential, and not DFT, 6 runs (288 atoms): 5 to 19 s each on one shared H100.", "HSE06 relaxation in our DFT code, 4 runs (288 to 289 atoms): 484 to 926 s each on 32 vCPUs (AMD EPYC, Intel Xeon).", "HSE06 single point with a search for lower states in our DFT code, 6 runs (288 to 289 atoms): 1,316 to 6,253 s each on 32 vCPUs (AMD EPYC, Intel Xeon).", "HISS single point with a search for lower states in our DFT code, 4 runs (288 to 289 atoms): 1,552 to 3,191 s each on 32 vCPUs (AMD EPYC, Intel Xeon).", "TASK single point with a search for lower states in our DFT code, 4 runs (288 to 289 atoms): 173 to 558 s each on 32 vCPUs (AMD EPYC).", "HSE06 relaxation in our DFT code (578 atoms): 70 s on one H200.", "HSE06 relaxation in our DFT code, 3 runs (577 atoms): 69 to 121 s each on one H100."]}